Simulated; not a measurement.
{"formula": "MgNH", "space_group": "P6/m", "property": "infrared spectrum", "method": {"name": "r²SCAN, from the harmonic vibrations at Γ and the Born charges", "program": "dft", "known_error": "In our tests of r²SCAN on 200 measured infrared and Raman lines of 41 crystals, half of the frequencies were within 1.6% and nine in ten within 7%, soft ones worst, but no intensity was compared with a measurement."}, "notes": ["By symmetry, the optical modes are 12Ag + 6E1g + 12E2g, seen in Raman spectra alone; 5Au + 11E1u, seen in infrared spectra alone; and 6Bg + 12Bu + 6E2u, seen in neither.", "Only a few kinds of bond are examined in naming a mode's motion, so it may also stretch others.", "The lines are at their harmonic, transverse frequencies. Stability away from Γ wasn't calculated. Intensities are areas, averaged over directions and for a mole of the formula as it's written. A relative one has the largest as 100, and is null where symmetry forbids the line. Brackets give the direction of the field that is absorbed. Only the main shares of the kinetic energy are given.", "Harmonic stretches of bonds to H lie several per cent above the real ones.", "The remaining notes are on the crystal's structure and ground state.", "A real form can lie above another if it is made at high pressure or temperature. DFT can also misrank two forms, as r²SCAN puts rutile above anatase, and hcp Co above bcc.", "The gap in r²SCAN is typically 20 to 30% too narrow, by our tests."], "caution": "Some of these results are doubtful; see the notes after them.", "structure": {"cell": {"a": 11.551, "c": 3.683}, "sites": [["Mg", "6j", 0.0709, 0.4269, 0], ["Mg", "6k", 0.1342, 0.7181, 0.5], ["N", "6j", 0.1376, 0.632, 0], ["N", "6k", 0.0756, 0.3459, 0.5], ["H", "6j", 0.2377, 0.6649, 0], ["H", "6k", 0.0571, 0.2493, 0.5]], "relaxed_in": "r²SCAN", "starting_structure": "a measured one from the Crystallography Open Database"}, "values": {"infrared_active_lines": 16, "strongest_line_cm-1": 431, "its_intensity_km_per_mol": 224, "total_intensity_km_per_mol": 1302, "highest_polar_longitudinal_frequency_cm-1": 3440, "lines": [{"frequency_cm-1": 82, "symmetry": "E1g", "relative_intensity": null, "raman_active": true, "kinetic_energy": "Mg 61%, N 30%"}, {"frequency_cm-1": 101, "symmetry": "Bu", "relative_intensity": null, "raman_active": false, "kinetic_energy": "Mg 64%, N 33%"}, {"frequency_cm-1": 121, "symmetry": "E2u", "relative_intensity": null, "raman_active": false, "kinetic_energy": "Mg 60%, N 33%"}, {"frequency_cm-1": 124, "symmetry": "E2g", "relative_intensity": null, "raman_active": true, "kinetic_energy": "Mg 66%, N 30%"}, {"frequency_cm-1": 136, "symmetry": "E1u (⊥ c)", "relative_intensity": 12, "raman_active": false, "kinetic_energy": "Mg 65%, N 34%"}, {"frequency_cm-1": 147, "symmetry": "Ag", "relative_intensity": null, "raman_active": true, "kinetic_energy": "Mg 79%, N 19%"}, {"frequency_cm-1": 170, "symmetry": "Bg", "relative_intensity": null, "raman_active": false, "kinetic_energy": "Mg 62%, N 29%"}, {"frequency_cm-1": 190, "symmetry": "Bu", "relative_intensity": null, "raman_active": false, "kinetic_energy": "Mg 60%, N 34%"}, {"frequency_cm-1": 217, "symmetry": "E2g", "relative_intensity": null, "raman_active": true, "kinetic_energy": "Mg 56%, N 39%"}, {"frequency_cm-1": 220, "symmetry": "Ag", "relative_intensity": null, "raman_active": true, "kinetic_energy": "Mg 73%, N 26%"}, {"frequency_cm-1": 225, "symmetry": "Bu", "relative_intensity": null, "raman_active": false, "kinetic_energy": "Mg 78%, N 20%"}, {"frequency_cm-1": 229, "symmetry": "Bg", "relative_intensity": null, "raman_active": false, "kinetic_energy": "Mg 57%, N 41%"}, {"frequency_cm-1": 243, "symmetry": "Ag", "relative_intensity": null, "raman_active": true, "kinetic_energy": "Mg 53%, N 44%"}, {"frequency_cm-1": 252, "symmetry": "E1u (⊥ c)", "relative_intensity": 26, "raman_active": false, "kinetic_energy": "Mg 89%"}, {"frequency_cm-1": 256, "symmetry": "E2g", "relative_intensity": null, "raman_active": true, "kinetic_energy": "Mg 81%, N 16%"}, {"frequency_cm-1": 259, "symmetry": "E1g", "relative_intensity": null, "raman_active": true, "kinetic_energy": "Mg 55%, N 39%"}, {"frequency_cm-1": 278, "symmetry": "E2u", "relative_intensity": null, "raman_active": false, "kinetic_energy": "Mg 58%, N 38%"}, {"frequency_cm-1": 310, "symmetry": "Ag", "relative_intensity": null, "raman_active": true, "kinetic_energy": "Mg 68%, N 28%"}, {"frequency_cm-1": 310, "symmetry": "Au (∥ c)", "relative_intensity": 0, "raman_active": false, "kinetic_energy": "Mg 62%, N 34%"}, {"frequency_cm-1": 326, "symmetry": "E1u (⊥ c)", "relative_intensity": 12, "raman_active": false, "kinetic_energy": "Mg 69%, N 24%"}, {"frequency_cm-1": 330, "symmetry": "E2g", "relative_intensity": null, "raman_active": true, "kinetic_energy": "Mg 76%, N 22%", "motion": "stretches Mg–N"}, {"frequency_cm-1": 337, "symmetry": "Bu", "relative_intensity": null, "raman_active": false, "kinetic_energy": "Mg 55%, N 42%", "motion": "stretches Mg–N"}, {"frequency_cm-1": 375, "symmetry": "Bu", "relative_intensity": null, "raman_active": false, "kinetic_energy": "Mg 46%, H 35%, N 19%"}, {"frequency_cm-1": 389, "symmetry": "E1u (⊥ c)", "relative_intensity": 95, "raman_active": false, "kinetic_energy": "N 65%, Mg 29%", "motion": "shifts NH groups"}, {"frequency_cm-1": 394, "symmetry": "E1g", "relative_intensity": null, "raman_active": true, "kinetic_energy": "H 82%", "motion": "turns NH groups"}, {"frequency_cm-1": 398, "symmetry": "E2u", "relative_intensity": null, "raman_active": false, "kinetic_energy": "H 78%", "motion": "turns NH groups"}, {"frequency_cm-1": 426, "symmetry": "E2g", "relative_intensity": null, "raman_active": true, "kinetic_energy": "N 71%, Mg 25%", "motion": "shifts NH groups"}, {"frequency_cm-1": 431, "symmetry": "E1u (⊥ c)", "relative_intensity": 100, "raman_active": false, "kinetic_energy": "N 71%, Mg 20%", "motion": "shifts NH groups"}, {"frequency_cm-1": 450, "symmetry": "Ag", "relative_intensity": null, "raman_active": true, "kinetic_energy": "N 65%, Mg 26%", "motion": "shifts NH groups"}, {"frequency_cm-1": 462, "symmetry": "Bu", "relative_intensity": null, "raman_active": false, "kinetic_energy": "N 71%, Mg 18%", "motion": "stretches Mg–N"}, {"frequency_cm-1": 463, "symmetry": "E2g", "relative_intensity": null, "raman_active": true, "kinetic_energy": "N 56%, Mg 39%", "motion": "shifts NH groups"}, {"frequency_cm-1": 478, "symmetry": "Au (∥ c)", "relative_intensity": 95, "raman_active": false, "kinetic_energy": "N 59%, Mg 31%", "motion": "stretches Mg–N"}, {"frequency_cm-1": 487, "symmetry": "Bg", "relative_intensity": null, "raman_active": false, "kinetic_energy": "N 60%, Mg 38%", "motion": "stretches Mg–N"}, {"frequency_cm-1": 487, "symmetry": "E1g", "relative_intensity": null, "raman_active": true, "kinetic_energy": "N 50%, Mg 37%", "motion": "shifts NH groups"}, {"frequency_cm-1": 489, "symmetry": "Ag", "relative_intensity": null, "raman_active": true, "kinetic_energy": "Mg 45%, N 44%", "motion": "stretches Mg–N"}, {"frequency_cm-1": 491, "symmetry": "E2u", "relative_intensity": null, "raman_active": false, "kinetic_energy": "N 40%, Mg 35%, H 26%", "motion": "stretches Mg–N"}, {"frequency_cm-1": 492, "symmetry": "Bu", "relative_intensity": null, "raman_active": false, "kinetic_energy": "N 52%, Mg 29%, H 19%", "motion": "shifts NH groups"}, {"frequency_cm-1": 498, "symmetry": "Ag", "relative_intensity": null, "raman_active": true, "kinetic_energy": "H 49%, N 37%", "motion": "stretches Mg–N"}, {"frequency_cm-1": 502, "symmetry": "Bg", "relative_intensity": null, "raman_active": false, "kinetic_energy": "H 43%, Mg 31%, N 27%", "motion": "stretches Mg–N"}, {"frequency_cm-1": 513, "symmetry": "E2u", "relative_intensity": null, "raman_active": false, "kinetic_energy": "N 40%, Mg 34%, H 26%", "motion": "stretches Mg–N"}, {"frequency_cm-1": 513, "symmetry": "E1g", "relative_intensity": null, "raman_active": true, "kinetic_energy": "N 41%, Mg 37%, H 21%", "motion": "stretches Mg–N"}, {"frequency_cm-1": 516, "symmetry": "Au (∥ c)", "relative_intensity": 12, "raman_active": false, "kinetic_energy": "N 45%, Mg 37%, H 18%", "motion": "stretches Mg–N"}, {"frequency_cm-1": 518, "symmetry": "E1u (⊥ c)", "relative_intensity": 93, "raman_active": false, "kinetic_energy": "N 73%, Mg 25%", "motion": "shifts NH groups"}, {"frequency_cm-1": 532, "symmetry": "E2g", "relative_intensity": null, "raman_active": true, "kinetic_energy": "N 70%, Mg 25%", "motion": "shifts NH groups"}, {"frequency_cm-1": 538, "symmetry": "Ag", "relative_intensity": null, "raman_active": true, "kinetic_energy": "N 76%", "motion": "shifts NH groups"}, {"frequency_cm-1": 562, "symmetry": "Bg", "relative_intensity": null, "raman_active": false, "kinetic_energy": "H 59%, N 36%", "motion": "turns NH groups"}, {"frequency_cm-1": 563, "symmetry": "Ag", "relative_intensity": null, "raman_active": true, "kinetic_energy": "N 46%, Mg 28%, H 25%", "motion": "shifts NH groups"}, {"frequency_cm-1": 567, "symmetry": "Bu", "relative_intensity": null, "raman_active": false, "kinetic_energy": "N 42%, H 38%, Mg 20%"}, {"frequency_cm-1": 573, "symmetry": "E2g", "relative_intensity": null, "raman_active": true, "kinetic_energy": "N 72%, Mg 20%", "motion": "shifts NH groups"}, {"frequency_cm-1": 580, "symmetry": "E2u", "relative_intensity": null, "raman_active": false, "kinetic_energy": "H 58%, N 35%", "motion": "turns NH groups"}, {"frequency_cm-1": 581, "symmetry": "E1u (⊥ c)", "relative_intensity": 7, "raman_active": false, "kinetic_energy": "N 61%, Mg 30%", "motion": "shifts NH groups"}, {"frequency_cm-1": 581, "symmetry": "Bg", "relative_intensity": null, "raman_active": false, "kinetic_energy": "H 86%", "motion": "turns NH groups"}, {"frequency_cm-1": 583, "symmetry": "Au (∥ c)", "relative_intensity": 7, "raman_active": false, "kinetic_energy": "H 96%", "motion": "turns NH groups"}, {"frequency_cm-1": 600, "symmetry": "E1g", "relative_intensity": null, "raman_active": true, "kinetic_energy": "H 68%, N 28%", "motion": "turns NH groups"}, {"frequency_cm-1": 602, "symmetry": "Bu", "relative_intensity": null, "raman_active": false, "kinetic_energy": "N 70%, Mg 28%", "motion": "shifts NH groups"}, {"frequency_cm-1": 615, "symmetry": "Au (∥ c)", "relative_intensity": 77, "raman_active": false, "kinetic_energy": "H 70%, N 26%", "motion": "turns NH groups"}, {"frequency_cm-1": 698, "symmetry": "E1u (⊥ c)", "relative_intensity": 8, "raman_active": false, "kinetic_energy": "H 83%", "motion": "turns NH groups"}, {"frequency_cm-1": 729, "symmetry": "Ag", "relative_intensity": null, "raman_active": true, "kinetic_energy": "H 97%", "motion": "turns NH groups"}, {"frequency_cm-1": 744, "symmetry": "E2g", "relative_intensity": null, "raman_active": true, "kinetic_energy": "H 87%", "motion": "turns NH groups"}, {"frequency_cm-1": 789, "symmetry": "E1u (⊥ c)", "relative_intensity": 26, "raman_active": false, "kinetic_energy": "H 89%", "motion": "turns NH groups"}, {"frequency_cm-1": 850, "symmetry": "E2g", "relative_intensity": null, "raman_active": true, "kinetic_energy": "H 92%", "motion": "turns NH groups"}, {"frequency_cm-1": 865, "symmetry": "Bu", "relative_intensity": null, "raman_active": false, "kinetic_energy": "H 93%", "motion": "turns NH groups"}, {"frequency_cm-1": 3375, "symmetry": "Bu", "relative_intensity": null, "raman_active": false, "kinetic_energy": "H 94%", "motion": "stretches N–H"}, {"frequency_cm-1": 3378, "symmetry": "E2g", "relative_intensity": null, "raman_active": true, "kinetic_energy": "H 94%", "motion": "stretches N–H"}, {"frequency_cm-1": 3383, "symmetry": "E1u (⊥ c)", "relative_intensity": 7, "raman_active": false, "kinetic_energy": "H 94%", "motion": "stretches N–H"}, {"frequency_cm-1": 3385, "symmetry": "Ag", "relative_intensity": null, "raman_active": true, "kinetic_energy": "H 94%", "motion": "stretches N–H"}, {"frequency_cm-1": 3439, "symmetry": "E2g", "relative_intensity": null, "raman_active": true, "kinetic_energy": "H 93%", "motion": "stretches N–H"}, {"frequency_cm-1": 3440, "symmetry": "E1u (⊥ c)", "relative_intensity": 3, "raman_active": false, "kinetic_energy": "H 93%", "motion": "stretches N–H"}, {"frequency_cm-1": 3460, "symmetry": "Ag", "relative_intensity": null, "raman_active": true, "kinetic_energy": "H 94%", "motion": "stretches N–H"}, {"frequency_cm-1": 3462, "symmetry": "Bu", "relative_intensity": null, "raman_active": false, "kinetic_energy": "H 94%", "motion": "stretches N–H"}]}, "ground_state": {"method": "r²SCAN", "program": "dft", "energy_above_hull_meV_per_atom": 6, "magnetic_order": "none"}, "notes_on_the_results": {"notes": ["The second strongest line, at 478 cm⁻¹, is 95% as strong as the strongest, so a small error could make them change places.", "The Born charges, as means over directions and each element's atoms, are 1.70 for Mg, −1.80 for N and 0.10 for H. A line's dipole needn't follow from the mean Born charges, since their principal values run from 1.24 to 2.14 for Mg, from −2.28 to −0.98 for N and from −0.26 to 0.36 for H.", "The remaining notes are on the crystal's structure and ground state.", "The crystal lies 6 meV per atom above another structure of this formula, one from our own calculations in space group Pnma."]}, "run_times": {"this_property": ["r²SCAN DFPT Γ-point phonons, permittivity and Born charges with their ground state (36 atoms, 72 k-points, further k-points of its own for the field's response): 1.7 min on 16 vCPUs (AMD EPYC)."]}}